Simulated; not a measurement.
{"formula": "Y4C2Te", "space_group": "Cmcm", "property": "altermagnetism and spin splitting", "method": {"name": "r²SCAN", "program": "dft", "known_error": "Its classing of a given order agreed with a second analysis for all 137 antiferromagnets in our tests, so it is as sure as the calculated order and structure."}, "notes": ["The values leave out spin–orbit coupling.", "The remaining notes are on the crystal's structure and ground state.", "r²SCAN can give a metal moments that are too large, or that the real one lacks, and can choose the wrong order."], "structure": {"cell": {"a": 3.814, "b": 12.4, "c": 12.799}, "sites": [["Y", "4a", 0, 0, 0], ["Y", "4c", 0, 0.4185, 0.25], ["Y", "8f", 0, 0.257, 0.6023], ["C", "8f", 0, 0.3641, 0.0604], ["Te", "4c", 0, 0.109, 0.25]], "relaxed_in": "r²SCAN", "starting_structure": "a calculated one from the Alexandria database"}, "values": {"is_altermagnet": false, "largest_spin_moment_within_a_sphere_μB": 0.1}, "ground_state": {"method": "r²SCAN", "program": "dft", "energy_above_hull_meV_per_atom": 26, "magnetic_order": "antiferromagnetic"}, "notes_on_the_results": {"notes": ["In the calculated order, spins are parallel out to 3.81 Å, and opposed in all of the Y2–Y2 pairs at 6.49 Å and in all at 6.71 Å. An element's sites are numbered as they come in the structure. The real crystal's pattern can be another.", "It isn't an altermagnet, since a translation takes one spin's atoms to the other's, which makes the two spins' bands the same at every k-point. None of the orders that were searched is one."]}}